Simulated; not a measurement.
{"formula": "MnCu6Ge2", "space_group": "C2/m", "property": "relaxed structure and formation energy", "method": {"name": "r²SCAN", "program": "dft", "known_error": "On magnetic metals in our tests, it missed measured formation enthalpies by 0.08 eV per atom and volumes by 2% on average. Its competing phases and elements may have used any of our builds. Put on one zero, their energies agreed within 0.13 meV per atom in nine of ten, but about one magnetic run in fifty ended in another state."}, "notes": ["A learned potential took the relaxation's first steps, and DFT finished it. No distortion of lower symmetry was looked for, except any that an order of spins or orbitals brings, so the crystal may be unstable against one.", "The hull is built from a list of measured and predicted phases of these elements, in the same method. Most of those were relaxed by a learned potential and then loosely by DFT, which in a few left the potential's cell as it was.", "In our tests the cohesive energies of 22 transition metals missed by 0.4 eV per atom on average, and a compound carries its elements' errors in proportion.", "The states at the Fermi level are averaged over about 0.1 eV.", "A label such as Cu1 counts that element's sites, in the structure's order.", "The formation energy is relative to antiferromagnetic δ-Mn (lower in r²SCAN than its usual form), fcc Cu and diamond Ge.", "Our list of phases has no other structure of this formula, so none was compared.", "r²SCAN can give a metal moments that are too large, or that the real one lacks, and can choose the wrong order."], "structure": {"cell": {"a": 7.896, "b": 3.714, "c": 8.283, "beta": 96.05}, "sites": [["Mn", "2a", 0, 0, 0], ["Cu", "4i", 0.161, 0, 0.5912], ["Cu", "4i", 0.2941, 0, 0.8913], ["Cu", "4i", 0.4089, 0, 0.1986], ["Ge", "4i", 0.1227, 0, 0.3034]], "relaxed_in": "r²SCAN", "before_relaxation": {"source": "a calculated one from the Alexandria database", "space_group": "C2/m", "cell": {"a": 8.147, "b": 3.807, "c": 7.977, "beta": 90.55}, "sites": [["Mn", "2a", 0, 0, 0], ["Cu", "4i", 0.1903, 0, 0.5925], ["Cu", "4i", 0.3006, 0, 0.8962], ["Cu", "4i", 0.3981, 0, 0.203], ["Ge", "4i", 0.1031, 0, 0.3018]]}}, "values": {"formation_energy_eV_per_atom": 0.038, "energy_above_hull_meV_per_atom": 78, "cohesive_energy_eV_per_atom": 3.78, "band_gap_eV": 0.0, "states_at_fermi_level_per_eV_per_atom": 0.35, "unenhanced_sommerfeld_coefficient_mJ_per_K2_per_mol_of_atoms": 0.83, "density_g_per_cm3": 8.0, "volume_Å3_per_atom": 13.42, "magnetic_order": "antiferromagnetic", "kind_of_order_is_decided_in_this_method": true, "net_moment_μB_per_formula_unit": 0.0, "dimensions_of_bonding": 3, "is_polar": false, "nearest_neighbours_Å": {"Cu–Ge": 2.37, "Cu–Cu": 2.51, "Mn–Cu": 2.57}, "neighbours": {"Mn": "10 Cu (4 at 2.57, 2 at 2.58 and 4 at 2.63 Å) and 2 Ge at 2.60 Å [cuboctahedron]", "Cu1": "4 Ge (1 at 2.37, 1 at 2.49 and 2 at 2.61 Å) and 6 Cu at 2.60 to 2.86 Å", "Cu2": "7 Cu at 2.51 to 2.73 Å, 3 Mn (2 at 2.57 and 1 at 2.58 Å) and 2 Ge at 2.59 Å [cuboctahedron]", "Cu3": "3 Ge (1 at 2.50 and 2 at 2.60 Å), 6 Cu at 2.51 to 2.64 Å and 2 Mn at 2.63 Å", "Ge": "9 Cu at 2.37 to 2.61 Å and 1 Mn at 2.60 Å"}, "shortest_distances_of_other_pairs_Å": {"Mn–Mn": 3.71, "Ge–Ge": 3.71}, "lowest_mixture_of_other_formulas": [{"formula": "Cu", "share_of_atoms": 0.556}, {"formula": "MnCuGe", "space_group": "P4/nmm", "share_of_atoms": 0.333, "formation_energy_eV_per_atom": -0.119, "structure_is_from": "our own calculations"}, {"formula": "Ge", "share_of_atoms": 0.111}], "energy_above_that_mixture_meV_per_atom": 78}, "run_times": {"relaxation_and_ground_state": ["The learned potential PET-OMat, first guess at the structure, which DFT may not use (9 atoms): 12 s on 4 vCPUs (AMD EPYC).", "r²SCAN single point (9 atoms, 80 k-points, spin-polarised): 18 s on 4 vCPUs (Intel Xeon).", "r²SCAN single point, 14 runs (spin-polarised): from 13 s (9 atoms, 384 k-points, light settings) to 3.2 min (36 atoms, 144 k-points, light settings) on 16 vCPUs (Intel Xeon), summing to 14 min.", "r²SCAN relaxation, 4 runs (spin-polarised): from 36 s (18 atoms, 160 k-points, 5 steps) to 69 s (9 atoms, 800 k-points, 6 steps) on 16 vCPUs (Intel Xeon), summing to 3.2 min.", "r²SCAN single point with band energies (18 atoms, 392 k-points, bands at 250 k-points, spin-polarised): 2.2 min on 16 vCPUs (Intel Xeon).", "Together these used 5.1 vCPU-hours."]}}